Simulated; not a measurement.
{"formula": "Ba2In2Bi5", "space_group": "P4/mmm", "property": "relaxed structure and formation energy", "method": {"name": "r²SCAN+rVV10", "program": "our DFT code"}, "notes": ["A learned potential took the relaxation's first steps, and DFT finished it. No distortion of lower symmetry was looked for, except any that an order of spins or orbitals brings, so the crystal may be unstable against one.", "The hull is built from a list of measured and predicted phases of these elements, in the same method. Most of those were relaxed by a learned potential and then loosely by DFT, which in a few left the potential's cell as it was.", "Without spin–orbit coupling, which lowers free atoms of Tl, Pb, Bi and Po, the cohesive energy is too high.", "The states at the Fermi level are averaged over about 0.1 eV.", "A label such as Ba1 counts that element's sites, in the structure's order.", "The formation energy is relative to bcc Ba, fcc In and rhombohedral Bi.", "Our list of phases has no other structure of this formula, so none was compared."], "values": {"formation_energy_eV_per_atom": -0.509, "energy_above_hull_meV_per_atom": 62, "cohesive_energy_eV_per_atom": 3.01, "band_gap_eV": 0.0, "states_at_fermi_level_per_eV_per_atom": 0.58, "unenhanced_sommerfeld_coefficient_mJ_per_K2_per_mol_of_atoms": 1.36, "density_g_per_cm3": 8.51, "volume_Å3_per_atom": 33.58, "magnetic_order": "none", "formation_energy_with_spin_orbit_eV_per_atom": -0.523, "band_gap_with_spin_orbit_eV": 0.0, "states_at_fermi_level_with_spin_orbit_per_eV_per_atom": 0.65, "dimensions_of_bonding": 3, "is_polar": false, "nearest_neighbours_Å": {"In–In": 2.76, "In–Bi": 3.07, "Ba–Bi": 3.62, "Ba–In": 3.87}, "neighbours": {"Ba1": "12 Bi (4 at 3.62 and 8 at 3.72 Å) [cuboctahedron]", "Ba2": "8 In at 3.87 Å and 8 Bi at 4.00 Å", "In": "1 In at 2.76 Å, 4 Bi at 3.07 Å and 4 Ba at 3.87 Å", "Bi1": "4 Ba at 3.62 Å", "Bi2": "2 In at 3.07 Å (113° apart), 6 Bi (4 at 3.62 and 2 at 3.72 Å) and 4 Ba (2 at 3.72 and 2 at 4.00 Å) [distorted cuboctahedron]"}, "lowest_mixture_of_other_formulas": [{"formula": "BaIn2Bi2", "space_group": "P2_1/m", "share_of_atoms": 0.556, "formation_energy_eV_per_atom": -0.538, "structure_is_by_analogy": true}, {"formula": "BaBi2", "space_group": "P2_1/m", "share_of_atoms": 0.333, "formation_energy_eV_per_atom": -0.817, "structure_is_by_analogy": true}, {"formula": "Bi", "share_of_atoms": 0.111}], "energy_above_that_mixture_meV_per_atom": 62}, "structure": {"cell": {"a": 5.115, "c": 11.552}, "sites": [["Ba", "1a", 0, 0, 0], ["Ba", "1b", 0, 0, 0.5], ["In", "2h", 0.5, 0.5, 0.3805], ["Bi", "1c", 0.5, 0.5, 0], ["Bi", "4i", 0, 0.5, 0.2335]], "relaxed_in": "r²SCAN+rVV10", "before_relaxation": {"source": "a calculated one from the Alexandria database", "space_group": "P4/mmm", "cell": {"a": 5.134, "c": 11.92}, "sites": [["Ba", "1a", 0, 0, 0], ["Ba", "1b", 0, 0, 0.5], ["In", "2h", 0.5, 0.5, 0.3816], ["Bi", "1c", 0.5, 0.5, 0], ["Bi", "4i", 0, 0.5, 0.2316]]}}, "notes_on_the_results": {"notes": ["The values with spin–orbit coupling rest on a further run, with no atom moved. All the others leave it out. In our tests on six compounds, our DFT code and VASP differed by 0.01 eV per atom on average in the coupling's effect on the formation energy. The coupling's change in the states at the Fermi level is only rough, above all near a band's edge, since its tetrahedra aren't corrected for the bands' curvature.", "The relaxed crystal is itself among the listed phases, one from Alexandria.", "No lower state came from starting with parallel or opposed spins."], "on_the_method": {"known_error": "On compounds with a large volume per atom in our tests, it missed measured formation enthalpies by 0.06 eV per atom and volumes by 1.7% on average. Its competing phases and elements may have used any of our builds. Put on one zero, their energies agreed within 0.13 meV per atom in nine of ten, but about one magnetic run in fifty ended in another state."}}, "run_times": {"relaxation_and_ground_state": ["The learned potential PET-MAD, first guess at the structure, which DFT may not use (9 atoms): 16 s on 4 vCPUs (AMD EPYC).", "Our DFT code, r²SCAN+rVV10 single point, 7 runs (9 atoms): from 9 s (100 k-points, light settings) to 17 s (294 k-points) on 4 vCPUs (AMD EPYC), summing to 88 s.", "Our DFT code, r²SCAN+rVV10 single point, 3 runs (18 atoms, spin-polarised, light settings): from 9 s (50 k-points) to 13 s (64 k-points) on 16 vCPUs (AMD EPYC), summing to 33 s.", "Our DFT code, r²SCAN+rVV10 relaxation, 2 runs (9 atoms): 11 s (128 k-points, 7 steps) and 18 s (294 k-points, 5 steps) on 16 vCPUs (AMD EPYC).", "Our DFT code, r²SCAN+rVV10 single point with band energies (9 atoms, 144 k-points, bands at 91 k-points): 14 s on 16 vCPUs (AMD EPYC).", "Our DFT code, r²SCAN+rVV10 single point with density of states (9 atoms, 64 k-points, 512-point k-mesh for the density of states): 11 s on 16 vCPUs (AMD EPYC).", "Our DFT code, r²SCAN+rVV10+SOC single point with density of states (9 atoms, 64 k-points, 512-point k-mesh for the density of states): 23 s on 16 vCPUs (AMD EPYC).", "Together these used 36 vCPU-minutes."]}}